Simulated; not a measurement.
{"formula": "V5Ge2Si", "space_group": "I4/mcm", "property": "electric field gradients and quadrupole couplings", "method": {"name": "r²SCAN", "program": "dft", "known_error": "In our tests on 74 crystals, none a known magnet or with a U, 83 quadrupole couplings lay typically 10% from the measured ones, but small ones can be far off, and in four salts with nearly degenerate d orbitals Fe's Mössbauer splittings were mostly 1.6 to 3 times too large."}, "notes": ["The gradients are for atoms at rest. Vzz is the tensor's principal value of largest size. A coupling is the size of eQVzz/h, for the isotope's tabulated quadrupole moment Q (Stone, IAEA, INDC(NDS)-0833, 2021). A site's number counts its element's sites in the structure's order.", "The gradients are those of the magnetic state, whose order, uneven filling of the orbitals or slight distortion can give a site a gradient or an asymmetry that the structure's symmetry forbids. Where it makes a site's atoms differ, the largest is given. An NQR line leaves out the hyperfine field of that order, which would split it."], "caution": "Some of these results are doubtful; see the notes after them.", "values": {"sites": {"V1": {"Vzz_1e21_V_per_m2": -4.49, "asymmetry": 0.0, "Vzz_axis": "along c (towards a neighbouring V)", "isotope": "51V", "quadrupole_coupling_size_MHz": 5.64, "highest_NQR_line_MHz": 1.21}, "V2": {"Vzz_1e21_V_per_m2": 1.16, "asymmetry": 0.95, "Vzz_axis": "at right angles to c", "isotope": "51V", "quadrupole_coupling_size_MHz": 1.46, "highest_NQR_line_MHz": 0.282}, "Ge": {"Vzz_1e21_V_per_m2": 7.59, "asymmetry": 0.45, "isotope": "73Ge", "quadrupole_coupling_size_MHz": 36.0, "highest_NQR_line_MHz": 5.9}, "Si": {"Vzz_1e21_V_per_m2": 2.46, "asymmetry": 0.0}}}, "structure": {"cell": {"a": 9.516, "c": 4.745}, "sites": [["V", "4b", 0, 0.5, 0.25], ["V", "16k", 0.0744, 0.2219, 0], ["Ge", "8h", 0.1656, 0.6656, 0], ["Si", "4a", 0, 0, 0.25]], "relaxed_in": "r²SCAN", "starting_structure": "a guess, made by putting other elements into another crystal's structure, and relaxing or resizing it with learned potentials"}, "ground_state": {"method": "r²SCAN", "program": "dft", "energy_above_hull_meV_per_atom": 0, "magnetic_order": "antiferromagnetic"}, "notes_on_the_results": {"notes": ["By Löwdin's projections, V1's d orbitals hold 4.04 electrons, and dxy + dx²−y² − (dxz + dyz)/2 − dz² is −0.30, with z along the axis of Vzz; V2's d orbitals hold 4.04 electrons, and dxy + dx²−y² − (dxz + dyz)/2 − dz² is +0.08, with z along the axis of Vzz. These counts move charge from anions to cations, so they compare only between sites with like neighbours, and to about 0.03 electron. A positive imbalance makes Vzz more positive, but uneven p orbitals, which aren't counted, often outweigh it.", "At Ge and Si, a coarser mesh of k-points may change the gradient by up to a quarter, or by 0.04 × 10²¹ V/m² where it is small.", "Where the asymmetry is near 1, Vzz's sign and axis say little.", "The remaining notes are on the crystal's structure and ground state.", "DFT often gives a metal weak moments that the real one lacks, so this one's may not be real."]}, "run_times": {"this_property": ["r²SCAN single point with electric field gradients, 2 runs (16 atoms, spin-polarised): 65 s (648 k-points) and 82 s (1,029 k-points) on 16 vCPUs (AMD EPYC).", "r²SCAN single point (16 atoms, 648 k-points, spin-polarised): 75 s on 16 vCPUs (Intel Xeon).", "Together these used 59 vCPU-minutes."]}}